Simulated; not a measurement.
{"formula": "AlCrIrO6", "space_group": "P4_2nm", "property": "magnetic ordering temperature, exchange couplings and magnons", "method": {"name": "r²SCAN linear response, with a classical Monte Carlo", "program": "The DFT code and UppASD 6.0.2"}, "notes": ["The spins are turned slightly, with all the electrons free to relax, and the energy is mapped on E = −Σ J e·e over pairs of unit vectors, so a positive J favours parallel spins.", "The magnons are from linear spin-wave theory without anisotropy.", "The response leaves out the U with which the crystal was relaxed.", "The Curie–Weiss temperature is much rougher than an ordering temperature, and can have the wrong sign where couplings compete.", "A coupling's neighbours are the number of such pairs that an atom of its first site has, on average.", "An element's sites are numbered as they come in the structure.", "The values leave out spin–orbit coupling.", "The remaining notes are on the crystal's structure and ground state.", "The magnetic orders were compared without spin–orbit coupling, which is strong on Ir, and can change which is lowest.", "r²SCAN+U can choose the wrong magnetic order, or give one to a crystal that really has none."], "caution": "The crystal's structure or ground state is in some doubt; see the notes after the results.", "structure": {"cell": {"a": 4.436, "c": 8.898}, "sites": [["Al", "2a", 0, 0, 0], ["Cr", "2a", 0, 0, 0.3324], ["Ir", "2a", 0, 0, 0.6674], ["O", "4c", 0.1949, 0.1949, 0.8372], ["O", "4c", 0.196, 0.196, 0.1636], ["O", "4c", 0.1998, 0.1998, 0.498]], "relaxed_in": "r²SCAN+U (U = 1 eV on Cr)", "starting_structure": "a calculated one from the Alexandria database"}, "values": {"neel_temperature_K": 213, "mean_field_temperature_K": 283, "curie_weiss_temperature_K": -267, "model_keeps_the_order": true, "magnon_bandwidth_meV": 156, "fastest_magnon_speed_km_per_s": 33, "mean_spins_with_what_they_induce_μB": {"Cr": 2.23, "Ir": 0.69}, "chief_couplings": [{"pair": "Cr–Ir", "distance_Å": 2.98, "neighbours": 1, "spins": "opposed", "J_meV": -2.3}, {"pair": "Cr–Ir", "distance_Å": 3.46, "neighbours": 2, "spins": "opposed", "J_meV": -13.2}, {"pair": "Cr–Ir", "distance_Å": 3.46, "neighbours": 2, "spins": "parallel", "J_meV": 5.0}, {"pair": "Cr–Ir", "distance_Å": 5.34, "neighbours": 4, "spins": "parallel", "J_meV": 1.4}, {"pair": "Cr–Cr", "distance_Å": 4.44, "neighbours": 4, "spins": "opposed", "J_meV": -8.1}, {"pair": "Cr–Cr", "distance_Å": 5.44, "neighbours": 4, "spins": "opposed", "J_meV": -5.3}, {"pair": "Cr–Cr", "distance_Å": 5.44, "neighbours": 4, "spins": "parallel", "J_meV": 0.3}, {"pair": "Cr–Cr", "distance_Å": 6.27, "neighbours": 2, "spins": "parallel", "J_meV": -5.4}, {"pair": "Cr–Cr", "distance_Å": 6.27, "neighbours": 2, "spins": "parallel", "J_meV": -0.7}, {"pair": "Ir–Ir", "distance_Å": 5.44, "neighbours": 4, "spins": "opposed", "J_meV": 1.4}, {"pair": "Ir–Ir", "distance_Å": 5.44, "neighbours": 4, "spins": "parallel", "J_meV": 0.8}, {"pair": "Ir–Ir", "distance_Å": 6.27, "neighbours": 2, "spins": "parallel", "J_meV": -2.6}, {"pair": "Ir–Ir", "distance_Å": 6.27, "neighbours": 2, "spins": "parallel", "J_meV": 0.0}]}, "ground_state": {"method": "r²SCAN+U", "program": "dft", "energy_above_hull_meV_per_atom": 15, "magnetic_order": "antiferromagnetic"}, "notes_on_the_results": {"notes": ["In this calculation it is an insulator, with a gap of 0.21 eV. That is judged on a k-mesh, between whose points so narrow a gap may close. The moment on O1 (0.11 μB) counts as induced, and not as a spin. Induced moments are by Hirshfeld's partitioning.", "All of one atom's couplings add up to: Cr +90.8, Ir +46.0 meV. In such a sum each counts as positive where it favours this order. The model fades them out between 7 and 14 Å, and each sum is of the faded ones, though the chief couplings are given whole. In the model, parallel spins lie 61 meV per spin above this order, with the structure held.", "In the model this order is stable against every small turn, so no spiral, canting or other order lies lower.", "The response is on a k-mesh of 72 points, with a smearing of 0.05 eV.", "Moments on 4d and 5d elements, here Ir, often shrink when they're turned far, which this model leaves out.", "With the same couplings, quantum spins that all had one S would have mean-field and Curie–Weiss temperatures (S + 1)/S times as large as these classical ones. But the model's moments differ in size, and if the real spins do too, no such factor holds.", "For Cr, Mn, Fe and Ni, r²SCAN's couplings are usually too strong (judging by Alaei et al., arXiv:2504.15764). Classical spins order too low, which partly hides that in the temperature.", "The remaining notes are on the crystal's structure and ground state.", "The gap with spin–orbit coupling isn't given, since it didn't pass our checks.", "The crystal has moments on Ir, which has no U, and in our tests on such compounds so narrow a gap in r²SCAN+U was typically a seventh of HSE06's."]}, "run_times": {"this_property": ["r²SCAN single point (36 atoms, 75 k-points, spin-polarised, light settings): 18 s on 16 vCPUs (AMD EPYC).", "r²SCAN single point with exchange couplings (36 atoms, 72 k-points, spin-polarised): 8.6 min on 16 vCPUs (Intel Xeon).", "UppASD, classical Heisenberg Monte Carlo temperature scan with the model's ground state and spin waves (8 spins and 1,092 couplings per cell, supercells of some thousands of spins): 3.0 min on 2 vCPUs (AMD EPYC).", "Together these used 2.5 vCPU-hours."]}}